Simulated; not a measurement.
{"formula": "Li3YBi2", "space_group": "P-3m1", "property": "phonon-limited electrical resistivity", "method": {"name": "An attempt at harmonic phonons and their coupling to the electrons by linear response in PBEsol, with spin–orbit coupling, and then at the Boltzmann equation, whose result our own script scales to the converged plasma energy", "program": "dft"}, "notes": ["The second relaxation has no spin–orbit coupling.", "It's in PBEsol since we don't run r²SCAN's linear response with spin–orbit coupling."], "caution": "Some of these results are doubtful; see the notes after them.", "values": {"resistivity_300K_microohm_cm": null}, "structure": {"cell": {"a": 4.633, "c": 7.323}, "sites": [["Li", "1a", 0, 0, 0], ["Li", "2d", "1/3", "2/3", 0.1478], ["Y", "1b", 0, 0, 0.5], ["Bi", "2d", "1/3", "2/3", 0.7472]], "relaxed_in": "r²SCAN", "starting_structure": "a calculated one from the Materials Project"}, "ground_state": {"method": "r²SCAN", "program": "dft", "energy_above_hull_meV_per_atom": 0, "magnetic_order": "none"}, "notes_on_the_results": {"notes": ["No value is given. The run for the linear response has 6.2 times as many states at the Fermi level as the ground state's, so its coupling could be that of another state. Relaxed again, its volume is 3.3% smaller.", "The run's numbers follow all the same. They may be far off.", "The DFT code relaxed the crystal again in PBEsol, where its volume is 3.3% smaller. Linear response gave its harmonic phonons and their coupling to the electrons, with spin–orbit coupling, on a mesh that stands for a supercell 14 Å wide. The electrons' smearing of 0.4 eV, with which the phonons were calculated, can hide a weak charge-density wave. For the sums over the Fermi surface, the phonons and their coupling were interpolated onto a much denser mesh.", "By the Boltzmann equation, phonons give a perfect crystal 56.8 μΩ cm at 300 K, as the inverse of its mean conductivity. It is 53.5 in the plane of a and b, and 64.6 along c.", "Carriers, in PBEsol: a plasma energy of 1.83 eV, 0.12 states per eV per atom at the Fermi level, and a root mean square speed of 0.48 × 10⁶ m/s. The plasma energy is a root mean square over directions. It is 1.86 in the plane of a and b, and 1.77 along c.", "Scattering: λ = 0.15, and λ_tr = 0.17 with each collision counted by how much it turns the current. Half of λ_tr comes from phonons under 13.6 meV. The lifetime, by Drude's formula, is 25.8 fs.", "In μΩ cm, the resistivity is 1207 λ_tr over the square of the plasma energy in eV, times 0.96 for how fully 300 K excites the phonons, and times 0.96 for the rest: the current favours the states that scatter least, and the bands change within kT of the Fermi level. With only the temperature and the phonons' excitation changed, as in Ziman's formula, it rises by 0.357% per K at 300 K, and falls to 10.4 μΩ cm at 77 K, where that formula errs high. Half of the resistivity at 77 K comes from phonons under 9.5 meV.", "The mean free path, weighted by the current, is 15.1 nm. A square wire 8 nm wide along the best of three directions at right angles would have 143 μΩ cm, if its walls scatter every electron diffusely. Wires in other directions may differ: in our two tests on cubic metals, they gave up to 7% more in NiAl, and about twice as much in ReO₃.", "By Drude's formula, the resistivity is scaled from the plasma energy on the Fermi surface's mesh to the converged one. The mean free path isn't scaled, and its change with the mesh isn't given. With an eighth of the points on the mesh for the Fermi surface, the resistivity comes out within 1%, and the wire's differs by under 1%. The full mesh's density of states is within 3% of the converged one. The phonons' own mesh wasn't refined. At q = (0.5, 0, 0) and q = (0.5, 0, 0.5) in the reciprocal axes of the cell that is given, where a distortion would double the primitive cell, the phonons are merely interpolated, so an instability there could be missed.", "The remaining notes are on the crystal's structure and ground state.", "The ground state's bands, in r²SCAN, touch or overlap only slightly, and that functional can close a real gap.", "Spin–orbit coupling takes the ground state's density of states at the Fermi level from 0.02 to 0.07 per eV per atom."], "on_the_method": {"known_error": "In our tests on 16 heavy metals it gave 0.6 to 1.3 times the measured resistivities, and typically 0.85 times. Those runs had passed the checks that this one failed."}}, "run_times": {"this_property": ["PBEsol single point, 2 runs (6 atoms): 5 s (100 k-points) and 10 s (847 k-points) on 4 vCPUs (Intel Xeon).", "PBEsol relaxation (6 atoms, 320 k-points, 5 steps): 13 s on 4 vCPUs (Intel Xeon).", "PBEsol+SOC DFPT electron–phonon coupling with its ground state, Boltzmann resistivity and Eliashberg equations (6 atoms, 144 k-points, 18-point q-mesh, 3,888-point fine k- and q-mesh): 29 min on 60 vCPUs (Intel Xeon).", "Together these used 29 vCPU-hours."]}}